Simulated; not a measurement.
{"formula": "Sr2Pt4Sn3Ge", "space_group": "P-4m2", "property": "optical response and colour of a metal", "method": {"name": "r²SCAN", "program": "dft", "known_error": "In our tests on 21 metals, its reflectance near 633 nm missed the measured one by 4 percentage points in the median, but by 19 to 28 in copper, TiN and AuAl₂, and in an earlier test by 38 in VN."}, "notes": ["The spectrum is that of independent particles, without local fields or spin–orbit coupling. The free electrons' damping isn't calculated, but taken as 0.1 eV. The transitions between bands are smeared by 0.1 eV, and their lifetimes, which would smooth peaks and dips, are left out.", "A reflectance is a flat surface's at normal incidence, and the colour is that of its mirror reflection in daylight. They and ε are means over polarisations. The film is free-standing and has that mean ε, and the sunlight is AM1.5G. The sphere is far smaller than the wavelength, and a value for a range is a mean over photon energy.", "The lowest plasmon is taken as the first energy at which ε₁ rises through zero with an ε₂ under 2, or under 5 if that zero is sharp. The strongest peak of energy loss can lie far higher. Over 8 eV ε₁ often grazes zero, so the plasmon can be many eV wide, and another zero could have counted. Its energy hasn't been tested against measurement."], "structure": {"cell": {"a": 4.622, "c": 10.501}, "sites": [["Sr", "2g", 0, 0.5, 0.2519], ["Pt", "1a", 0, 0, 0], ["Pt", "1b", 0.5, 0.5, 0], ["Pt", "2g", 0, 0.5, 0.6186], ["Sn", "1c", 0.5, 0.5, 0.5], ["Sn", "2g", 0, 0.5, 0.8727], ["Ge", "1d", 0, 0, 0.5]], "relaxed_in": "r²SCAN", "starting_structure": "a calculated one from the Alexandria database"}, "values": {"unscreened_plasma_energy_of_free_electrons_eV": 4.68, "least_unscreened_plasma_energy_over_polarisations_eV": 2.58, "polarisation_of_plasmon_and_onset": "across c", "lowest_plasmon_eV": 12.19, "interband_onset_eV": null, "reflectance_percent": {"450 nm": 47, "550 nm": 63, "633 nm": 66, "650 nm": 67}, "permittivity_at_633_nm": {"ε1": -10, "ε2": 13}, "interband_ε2": {"0.5 eV": 46, "0.75 eV": 60, "1 eV": 44, "1.25 eV": 27, "1.5 eV": 21, "2 eV": 12, "3 eV": 5.6, "5 eV": 6.6}, "plasmonic_quality_−ε1/ε2_at_633_nm": 0.81, "colour_CIELAB": {"L*": 83, "a*": -2, "b*": 14, "C*": 14}, "sunlight_absorbed_by_an_opaque_piece_percent": 34, "daylight_through_a_10_nm_film_percent": 39, "width_of_hyperbolic_range_eV": 0.0, "absorption_of_a_small_sphere_in_water_um2_per_um3": {"400 to 700 nm": 31, "700 to 1350 nm": 4.6}, "mean_interband_ε2_from_800_to_2500_nm": 40}, "ground_state": {"method": "r²SCAN", "program": "dft", "energy_above_hull_meV_per_atom": 38, "magnetic_order": "none"}, "notes_on_the_results": {"notes": ["The free electrons' plasma energy is 4.68 eV (5.4 across c and 2.6 along c). The plasmon is given for light polarised across c, where the crystal conducts best. That polarisation's ε₁ first rises through zero at 3.87 eV, but with an ε₂ of 5.2 that is too damped to count as a plasmon. The lowest zero that is sharp, or has little loss, is the plasmon at 12.19 eV.", "Up to 8 eV, the mean ε₂ of the transitions between bands has local peaks of 60 at 0.8 eV and 7.6 at 5.6 eV. For light polarised across c, the ε₂ of the transitions between bands is already over 1 at 0.3 eV, the lowest energy that is looked at, so no onset is given. A clear window, in which it stays under 1 just above the plasmon, is looked for only where the plasmon lies under 5 eV.", "At 633 nm, depending on the polarisation, it reflects 64% across c and 70% along c, a contrast of 6 points.", "The absorption of a small sphere of it in water has no strong, clear peak between 0.5 and 5 eV. The sphere's plasmon needs ε₁ near −3.5 and a small ε₂.", "From 3.04 eV to 3.87 eV, ε₁ is negative for one polarisation and positive for another, and that is the widest of several such stretches. But to count as hyperbolic it has to be larger in size than ε₂ in both, and no such range is 0.05 eV wide. Within that stretch it comes nearest at 3.22 eV, where ε is −1.5 + 6.0i across c and 1.1 + 4.3i along c."]}, "run_times": {"this_property": ["r²SCAN single point with independent-particle optics (10 atoms, 256 k-points, 128-point k-mesh for the optics, 172 bands, k·p interpolation between the k-points): 3.5 min on 4 vCPUs (AMD EPYC)."]}}